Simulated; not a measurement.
{"formula": "C20H14ClNO3", "space_group": "P-1", "property": "band gap", "method": {"name": "HSE06, without phonons or spin–orbit coupling, but for the values that name the coupling", "program": "dft", "known_error": ""}, "notes": ["HSE06's band edges were sought on its k-mesh, at points where the ground state's bands lie at or near their edges, and where its own levels pointed to a narrower gap. So a place that symmetry doesn't fix is usually taken from those bands, and is only rough.", "Coordinates of k are in the reciprocal axes of the conventional cell."], "caution": "The crystal's structure or ground state is in some doubt; see the notes after the results.", "values": {"band_gap_eV": 3.38, "gap_type": "direct", "valence_top_at": "near k = (0.14, 0.28, 0.06)", "conduction_bottom_at": "near k = (0.14, 0.28, 0.06)", "least_direct_gap_eV": 3.38, "band_gap_with_spin_orbit_eV": 3.39}, "structure": {"cell": {"a": 6.724, "b": 8.624, "c": 14.262, "alpha": 94.5, "beta": 100.71, "gamma": 107.56}, "sites": [["C", "2i", -0.0214, 0.0086, 0.2383], ["C", "2i", 0.0436, 0.1647, 0.1119], ["C", "2i", 0.0826, 0.8881, 0.8222], ["C", "2i", 0.1591, 0.9601, 0.2367], ["C", "2i", 0.1836, 0.2843, 0.9954], ["C", "2i", 0.2251, 0.7323, 0.4956], ["C", "2i", 0.1935, 0.6121, 0.4182], ["C", "2i", 0.2193, 0.3724, 0.919], ["C", "2i", 0.2281, 0.1187, 0.1083], ["C", "2i", 0.2852, 0.0168, 0.1721], ["C", "2i", 0.3186, 0.1968, 0.0335], ["C", "2i", 0.4312, 0.8226, 0.5456], ["C", "2i", 0.4007, 0.3767, 0.8826], ["C", "2i", 0.3682, 0.5805, 0.3914], ["C", "2i", 0.3363, 0.451, 0.3089], ["C", "2i", 0.4372, 0.4675, 0.802], ["C", "2i", 0.4253, 0.3291, 0.5575], ["C", "2i", 0.3936, 0.2076, 0.4814], ["C", "2i", 0.4986, 0.2012, 0.9959], ["C", "2i", 0.4613, 0.7082, 0.0778], ["H", "2i", 0.0891, 0.7561, 0.5169], ["H", "2i", 0.0694, 0.6599, 0.9571], ["H", "2i", 0.0324, 0.5417, 0.3788], ["H", "2i", 0.1329, 0.4952, 0.8272], ["H", "2i", 0.22, 0.8497, 0.8171], ["H", "2i", 0.1977, 0.8786, 0.2859], ["H", "2i", 0.1699, 0.3729, 0.2873], ["H", "2i", 0.2902, 0.3564, 0.5776], ["H", "2i", 0.2328, 0.1368, 0.4422], ["H", "2i", 0.4557, 0.9165, 0.6056], ["H", "2i", 0.3226, 0.7006, 0.1078], ["H", "2i", 0.4258, 0.9804, 0.1712], ["H", "2i", 0.397, 0.8665, 0.9765], ["H", "2i", 0.561, 0.6242, 0.6751], ["O", "2i", 0.0804, 0.4488, 0.8836], ["O", "2i", 0.311, 0.5334, 0.7618], ["O", "2i", 0.3818, 0.5279, 0.2243], ["N", "2i", 0.0178, 0.2628, 0.0422], ["Cl", "2i", 0.1748, 0.0643, 0.6791]], "relaxed_in": "r²SCAN+rVV10", "starting_structure": "a measured one from the Crystallography Open Database"}, "ground_state": {"method": "r²SCAN+rVV10", "program": "dft", "energy_above_hull_meV_per_atom": 223, "band_gap_eV": 2.72, "magnetic_order": "none"}, "notes_on_the_results": {"notes": ["The valence bands are as high at a point near k = (0.33, −0.5, 0), to within 0.01 eV.", "The gap with spin–orbit coupling is HSE06's, plus the 0.01 eV that the coupling adds to the gap in r²SCAN on this structure.", "The remaining notes are on the crystal's structure and ground state.", "The crystal's relaxation moved far from the starting structure.", "Its volume ends 7% smaller than in the measured structure from which it began. The calculation leaves out thermal and zero-point expansion."]}, "run_times": {"this_property": ["HSE06 single point with band energies (78 atoms, 12 k-points, bands at 9 k-points): 59 s on 32 vCPUs (Intel Xeon).", "r²SCAN single point, 2 runs (78 atoms): 18 s (18 k-points) and 61 s (64 k-points) on 16 vCPUs (Intel Xeon).", "r²SCAN single point with band energies, 2 runs (78 atoms, 18 k-points): 28 s (bands at 75 k-points) and 48 s (bands at 45 k-points) on 16 vCPUs (Intel Xeon).", "r²SCAN+SOC single point with band energies (78 atoms, 18 k-points, with a search for the band edges over many further k-points): 79 s on 16 vCPUs (AMD EPYC).", "Together these used 94 vCPU-minutes.", "Of these, the runs added for a study of the band edges with spin–orbit coupling (methods run: r²SCAN, r²SCAN+SOC) used 62 vCPU-minutes.", "A calculation may also rest on runs that weren't added for it."]}}